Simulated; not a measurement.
{"formula": "LiAsF6", "space_group": "R-3", "property": "point defect", "of": {"defect": "Li vacancy"}, "method": {"name": "HSE06 supercell at one k-point, with the atoms held where r²SCAN left them after a search in PBEsol, and corrected for its size", "program": "VASP 6.6.1, with our DFT code for the band gap and the permittivities, and pydefect 0.10.1 for the correction", "known_error": "This sort of defect wasn't checked systematically, but donors' levels deeper than 0.1 eV were 0.3 eV from measured ones on average, and anion vacancies' 0.5 eV; it binds localised holes less deeply than our study in r²SCAN, by up to 2 eV in the widest gaps."}, "notes": ["Charges from +3 to −1 were calculated, in a supercell of 64 atoms whose images lie 9.9 Å apart. There, at one mean-value k-point, away from Γ, VASP relaxed 15 defect structures with PBEsol, and then, with r²SCAN, the best at each charge that the defect held. A relaxation stops, often at its first step in the second functional, once it is predicted to gain under 4 meV more in the first or 8 meV in the second, and that gain is counted. One that runs out of steps may have up to 50 meV left. The size correction (after Kumagai and Oba) uses a static permittivity of 4.9 to 5.4 by axis.", "Only the nearest neighbours are listed, so longer bonds may be left out.", "The remaining notes are on the crystal's structure and ground state.", "The gap of a halide in r²SCAN is typically 25 to 35% too narrow, by our tests."], "caution": "Some of these results are doubtful; see the notes after them.", "structure": {"cell": {"a": 4.943, "c": 13.069}, "sites": [["Li", "3a", 0, 0, 0], ["As", "3b", 0, 0, 0.5], ["F", "18f", 0.0289, 0.4009, 0.2435]], "relaxed_in": "r²SCAN", "starting_structure": "a calculated one from the Materials Project"}, "values": {"host_band_gap_eV": 8.38, "stable_charges": [1, -1], "further_charges_may_be_stable": true, "transition_levels": [{"charges": "+1/-1", "above_valence_band_eV": 1.46, "below_conduction_band_eV": 6.91}]}, "ground_state": {"method": "r²SCAN", "program": "our DFT code", "energy_above_hull_meV_per_atom": 0, "magnetic_order": "none"}, "repeats": [{"of": "the study of a defect in HSE06", "report": ["Our DFT code repeated one HSE06 run for each charge that counts, on the structure that was picked from VASP's runs, with its own PAW files. Counting from the valence-band top, it has (+1/−1) at 1.53 eV (1.46 eV). VASP's values are in brackets. The gap, the step from the supercell's k-point to the true valence-band top and the permittivity weren't repeated. Our DFT code's orbitals weren't examined, so VASP's runs decide which states count."], "run_times": {"this_calculation": ["Our DFT code, HSE06 single point, 4 runs (1 k-point): from 29 s (63 atoms, charged cell) to 84 s (63 atoms, spin-polarised) on 16 vCPUs (Intel Xeon), summing to 3.8 min.", "pydefect, finite-size charge corrections, 2 runs: 2 s each on 4 vCPUs (AMD EPYC).", "Our DFT code, r²SCAN single point with band energies (8 atoms, 6×6×6 k-mesh, bands at 26 k-points): 11 s on 4 vCPUs (Intel Xeon).", "Together these used 62 vCPU-minutes."]}}], "notes_on_the_results": {"notes": ["VASP then ran HSE06 on three of the defect's structures and on the perfect cell, with the atoms held. Those are the states that were stable in r²SCAN or might become so, and the hybrid hasn't tested any other charge. The valence-band top is the perfect cell's highest level, moved by r²SCAN's step from its k-point to the true top, and the gap of 8.4 eV is HSE06's by our DFT code.", "As the Fermi level rises through the gap, the defect's charge goes from +1 to −1. (+1/−1) lies 1.46 eV above the valence-band top and 6.91 eV below the conduction-band bottom. It takes more than one electron at once (negative U), and there the charge 0 lies 0.30 eV higher.", "Counting from the valence-band top, the study from r²SCAN's energies, in the same gap, has (0/−1) at 2.93 eV. That study's energy at a charge of 0 isn't plain r²SCAN's, whose self-interaction tends to spread a carrier. The trapped hole's energy is taken from its orbital, as calculated in the same structure without that carrier.", "At a charge of −1, its 6 nearest F (at first 2.02 Å away) move about 0.05 Å outwards. At a charge of +1, one F atom nearby moves 1.3 Å, and then has 1 F at 1.40 Å, while one other F atom moves 0.6 Å towards the site.", "At a charge of 0, HSE06 leaves a force of 0.9 eV/Å, net of any in the perfect cell, on an atom of a localised state that misses being stable by 0.30 eV, so that state might gain up to some tenths of an eV by relaxing. With self-interaction taken out, the study in r²SCAN traps a hole 2.93 eV from the valence-band top, at a charge of 0. Methods can differ by half an eV or more on such a carrier, even on one structure.", "No starting structure put a second hole into the first one's distortion, so a state with two may lie lower than any here, which would deepen its level or add one.", "HSE06 often makes so wide a gap too narrow, by a few tenths of an eV or, in the widest, by over 2 eV, so levels may lie further from one edge or both than is given, and one just inside the true gap may be missed."]}, "run_times": {"this_property": ["Our DFT code, r²SCAN single point (8 atoms, 100 k-points): 5 s on 4 vCPUs (Intel Xeon).", "Our DFT code, HSE06 single point with band energies (8 atoms, 4×4×4 k-mesh, bands at 2 k-points): 12 s on 16 vCPUs (Intel Xeon).", "Our DFT code, r²SCAN single point with band energies (8 atoms, 6×6×6 k-mesh, bands at 4 k-points): 7 s on 4 vCPUs (Intel Xeon).", "Our DFT code, r²SCAN DFPT Γ-point phonons, permittivity and Born charges with their ground state (8 atoms, 100 k-points, further k-points of its own for the field's response): 9 s on 16 vCPUs (AMD EPYC).", "pydefect, finite-size charge corrections, 24 runs: 2 to 4 s each on 4 vCPUs, summing to 63 s.", "Its runs, timed or not, include those on the perfect crystal, and the semilocal search for the defect's structures."]}}